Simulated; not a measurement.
{"material": "amorphous Si₄₅Zn₂₉Ti₁₆Al₁₀ oxide", "family": "silicate glasses and oxynitrides", "design": {"base": "Si", "second": "Al", "second_percent": 10, "third": "Ti", "third_percent": 16, "fourth": "Zn", "fourth_percent": 29, "nitrogen": 0}, "nominal_atomic_percent": {"Al": 3.76, "O": 62.41, "Si": 16.92, "Ti": 6.02, "Zn": 10.9}, "method": "One cell of this glass, which learned potentials quenched from the melt and DFT then relaxed. One cell's values scatter about the glass's. Springs kept the hot anions from pairing. So fast a quench leaves more disorder than a real glass has, and the composition may really crystallise or unmix. VASP then calculated the cells in r²SCAN+rVV10 at one k-point, without spin. A cell counts as relaxed if no force is over 0.15 eV/Å. A learned potential proposes how the ions follow a strain or a field, and directions in which it slides are pinned. That can leave one cell's modulus a fifth too high. The moduli are Voigt's averages, an upper bound. Neighbours are counted within 1.32 times the cation's usual distance to its three nearest anions, and their means are over the cations. The mean bond length averages each kind of bond's median. The formation energy is from the elements' crystals and molecules, whose runs had their own cutoff and k-meshes, with no correction. The electrons' responses are plain r²SCAN's. The spectrum is of independent electrons on a finer mesh, with the empty bands raised by HSE06's shift. Tauc's line is fitted where α is 30,000 to 200,000 per cm, and no gap is given where it ends well below the cells' lowest transitions. The index is at 633 nm, from ε∞ in a finite field, with that spectrum's dispersion.", "check_against_measurements": {"summary": "Against measurements on dense films and bulk glasses of oxides and oxynitrides, this method's mean error, and its root-mean-square error in a change, were: density 1% low and 5% (45 cases); Young's modulus 18% low and 21% (29 cases); index 1% high and 3% (34 cases); dielectric constant κ 3% low and 37% (76 cases); Tauc gap 13% low and 23% (31 cases, and 1 with no value). Over amorphous materials of all sorts, they were 1% high and 2% for 50 bond lengths, and 1% high and 13% for 53 coordination numbers. No formation energy or thermal conductivity was compared.", "properties": {"density": {"bar": "met", "least_change_taken_as_resolved": "12%"}, "Young's modulus": {"bar": "missed, with an error in a change of 21% (23% among films), against a bar of 11% and 64% for predicting no change", "least_change_taken_as_resolved": "26%"}, "refractive index": {"bar": "missed, with an error in a change of 4.1% among films, against a bar of 3.5% and 19% for predicting no change", "least_change_taken_as_resolved": "7%"}, "dielectric constant κ": {"bar": "missed, with an error in a change of 37% (45% among films), against a bar of 15% and 90% for predicting no change", "least_change_taken_as_resolved": "57%"}, "Tauc gap": {"bar": "missed, with an error in a change of 23%, against a bar of 9% and 39% for predicting no change", "least_change_taken_as_resolved": "26%"}, "mean bond length": {"bar": "missed, with an error in a change of 2.7% among films, against a bar of 2% and 22% for predicting no change", "least_change_taken_as_resolved": "4%"}, "mean coordination number": {"bar": "missed, with an error in a change of 13% (15% among films), against a bar of 10% and 69% for predicting no change", "least_change_taken_as_resolved": "17%"}}}, "atoms_in_the_cell": {"Al": 4, "O": 63, "Si": 17, "Ti": 6, "Zn": 11}, "density_g_per_cm3": 3.075, "youngs_modulus_gpa": 80.71, "mean_coordination": 4.158, "mean_bond_length_angstrom": 1.787, "formation_energy_ev_per_atom": -2.733, "static_dielectric_constant": 7.549, "refractive_index": 1.682, "tauc_gap_ev": 4.679, "bulk_modulus_gpa": 59.969, "shear_modulus_gpa": 31.634, "electronic_dielectric_constant": 2.763, "hse06_gap_between_levels_at_gamma_ev": 4.755, "failures": [], "structure_from_the_learned_potential": {"cubic_cell_side_angstrom": 11.197, "positions_angstrom": {"Al": [[5.917, 0.627, 2.45], [9.347, 1.652, 8.84], [3.769, 0.876, 6.333], [6.08, 7.198, 2.239]], "O": [[6.721, 1.39, 1.11], [3.131, 1.849, 5.109], [7.114, 10.809, 3.31], [5.794, 6.175, 6.419], [1.735, 1.584, 10.261], [2.213, 0.542, 1.381], [5.513, 3.62, 5.567], [2.735, 7.035, 10.513], [11.047, 0.183, 0.137], [8.853, 3.456, 1.355], [10.731, 5.103, 0.091], [5.556, 8.704, 6.048], [5.922, 7.148, 3.943], [4.578, 10.821, 2.069], [3.729, 3.613, 9.654], [3.367, 10.257, 6.519], [5.014, 8.462, 10.669], [4.525, 6.782, 1.402], [8.266, 1.26, 10.087], [1.28, 7.608, 6.703], [3.379, 1.598, 7.883], [10.978, 6.091, 5.344], [5.693, 1.947, 9.978], [8.735, 2.28, 7.358], [8.496, 10.177, 5.934], [10.025, 3.586, 5.356], [0.913, 2.899, 7.556], [1.456, 7.875, 4.035], [8.747, 6.804, 10.066], [9.608, 9.354, 10.388], [10.319, 2.956, 9.552], [1.375, 4.578, 9.254], [10.632, 4.808, 3.083], [7.702, 2.257, 5.019], [10.465, 8.611, 5.455], [5.506, 0.187, 6.304], [8.794, 8.842, 3.547], [0.069, 8.942, 1.094], [7.906, 7.609, 5.672], [5.217, 6.0, 10.162], [2.691, 9.167, 1.113], [3.857, 4.282, 3.524], [7.4, 4.318, 10.511], [3.912, 10.842, 10.694], [6.87, 8.678, 1.729], [5.563, 1.697, 3.749], [1.692, 9.822, 9.112], [5.331, 3.922, 0.755], [6.491, 10.655, 10.472], [10.369, 0.327, 8.307], [8.972, 10.381, 1.493], [7.135, 5.999, 1.441], [9.821, 8.208, 8.101], [5.948, 4.172, 8.165], [3.254, 4.351, 6.761], [1.338, 4.05, 4.71], [0.178, 7.303, 9.959], [7.795, 4.535, 6.294], [10.262, 5.029, 8.138], [5.058, 9.78, 8.444], [2.103, 4.995, 0.907], [6.833, 3.99, 3.198], [0.435, 2.471, 1.339]], "Si": [[6.845, 1.048, 10.734], [1.045, 1.259, 0.51], [11.053, 4.601, 4.622], [5.146, 9.92, 10.049], [4.959, 9.929, 6.843], [4.286, 7.042, 11.0], [6.213, 4.642, 6.674], [0.512, 7.558, 5.246], [8.649, 3.179, 6.066], [6.299, 7.368, 5.461], [0.064, 3.82, 8.555], [3.36, 10.63, 1.096], [6.331, 2.965, 4.302], [8.879, 8.788, 5.144], [10.216, 10.031, 0.542], [9.86, 7.906, 9.708], [7.9, 9.645, 2.465]], "Ti": [[2.704, 3.388, 8.094], [1.276, 5.677, 10.767], [10.53, 3.925, 1.507], [3.094, 3.654, 4.945], [5.537, 3.946, 9.957], [7.086, 4.158, 1.373]], "Zn": [[11.005, 6.676, 7.627], [7.205, 0.292, 5.207], [1.549, 8.712, 10.656], [1.379, 8.635, 2.412], [3.826, 4.756, 1.735], [3.743, 1.518, 9.85], [0.883, 0.331, 9.064], [7.039, 6.42, 10.69], [9.666, 10.017, 7.52], [2.068, 9.138, 7.45], [9.196, 4.773, 9.971]]}}, "structure_relaxed_by_dft": {"cubic_cell_side_angstrom": 11.197, "positions_angstrom": {"Al": [[5.927, 0.627, 2.449], [9.364, 1.644, 8.843], [3.779, 0.889, 6.366], [6.082, 7.202, 2.233]], "O": [[6.732, 1.402, 1.116], [3.141, 1.853, 5.13], [7.112, 10.803, 3.312], [5.784, 6.172, 6.41], [1.737, 1.601, 10.262], [2.217, 0.542, 1.374], [5.51, 3.612, 5.577], [2.729, 7.037, 10.507], [11.045, 0.191, 0.142], [8.849, 3.455, 1.344], [10.727, 5.097, 0.084], [5.564, 8.715, 6.039], [5.926, 7.157, 3.936], [4.601, 10.821, 2.03], [3.718, 3.636, 9.667], [3.37, 10.271, 6.53], [5.008, 8.467, 10.672], [4.525, 6.784, 1.403], [8.266, 1.259, 10.076], [1.282, 7.592, 6.704], [3.383, 1.61, 7.911], [10.976, 6.076, 5.352], [5.688, 1.958, 9.987], [8.754, 2.279, 7.361], [8.498, 10.175, 5.932], [10.018, 3.579, 5.339], [0.928, 2.895, 7.557], [1.449, 7.85, 4.02], [8.743, 6.8, 10.066], [9.612, 9.361, 10.384], [10.333, 2.944, 9.561], [1.372, 4.582, 9.257], [10.63, 4.823, 3.073], [7.694, 2.257, 5.024], [10.466, 8.597, 5.46], [5.516, 0.199, 6.322], [8.79, 8.832, 3.548], [0.072, 8.947, 1.092], [7.906, 7.602, 5.68], [5.214, 6.003, 10.161], [2.698, 9.162, 1.104], [3.883, 4.275, 3.534], [7.393, 4.316, 10.514], [3.896, 10.842, 10.675], [6.874, 8.676, 1.716], [5.557, 1.691, 3.747], [1.686, 9.818, 9.104], [5.326, 3.925, 0.757], [6.481, 10.666, 10.484], [10.387, 0.324, 8.304], [8.973, 10.389, 1.497], [7.132, 5.997, 1.443], [9.817, 8.204, 8.101], [5.931, 4.177, 8.17], [3.259, 4.355, 6.755], [1.333, 4.042, 4.709], [0.174, 7.297, 9.963], [7.792, 4.531, 6.307], [10.257, 5.009, 8.126], [5.074, 9.772, 8.443], [2.113, 5.004, 0.912], [6.829, 3.992, 3.202], [0.44, 2.481, 1.346]], "Si": [[6.848, 1.058, 10.737], [1.042, 1.265, 0.51], [11.046, 4.598, 4.614], [5.142, 9.924, 10.049], [4.964, 9.934, 6.843], [4.279, 7.049, 10.998], [6.206, 4.641, 6.678], [0.515, 7.545, 5.246], [8.649, 3.176, 6.069], [6.299, 7.37, 5.46], [0.071, 3.812, 8.557], [3.362, 10.628, 1.081], [6.321, 2.962, 4.303], [8.881, 8.781, 5.146], [10.216, 10.036, 0.541], [9.856, 7.906, 9.711], [7.903, 9.64, 2.463]], "Ti": [[2.71, 3.398, 8.1], [1.27, 5.679, 10.777], [10.524, 3.928, 1.499], [3.091, 3.649, 4.951], [5.528, 3.953, 9.968], [7.084, 4.158, 1.381]], "Zn": [[10.971, 6.669, 7.61], [7.21, 0.291, 5.213], [1.538, 8.713, 10.648], [1.388, 8.624, 2.401], [3.838, 4.776, 1.752], [3.737, 1.545, 9.886], [0.908, 0.341, 9.049], [7.039, 6.417, 10.689], [9.66, 10.018, 7.525], [2.075, 9.118, 7.451], [9.19, 4.766, 9.957]]}}, "run_times": ["melt and quench on the learned potential PET-MAD-S 1.6 (with VASP's single points, to correct its pressure), 6 runs (101 atoms): 6,538 to 7,785 s each on 4 vCPUs (AMD EPYC).", "r²SCAN+rVV10 relaxation in VASP, 6 runs (101 atoms): 734 to 1,823 s each on 16 vCPUs (AMD EPYC, Intel Xeon).", "r²SCAN response to a field in VASP, 4 runs (101 atoms): 1,402 to 2,472 s each on 16 vCPUs (AMD EPYC, Intel Xeon).", "r²SCAN+rVV10 force constants in VASP, 4 runs (101 atoms): 1,120 to 1,859 s each on 16 vCPUs (AMD EPYC, Intel Xeon).", "r²SCAN+rVV10 elastic constants in VASP, 5 runs (101 atoms): 2,259 to 2,854 s each on 16 vCPUs (AMD EPYC, Intel Xeon).", "HSE06 levels in VASP, 4 runs (101 atoms): 220 to 248 s each on 16 vCPUs (AMD EPYC).", "r²SCAN optical spectrum in VASP, 4 runs (101 atoms): 673 to 906 s each on 16 vCPUs (AMD EPYC, Intel Xeon).", "r²SCAN response to a field in VASP (again, by damped steps, as the Born charges had missed their sum rule), 2 runs (101 atoms): 2,201 to 3,002 s each on 16 vCPUs (AMD EPYC).", "r²SCAN+rVV10 elastic constants in VASP, with no result: 2,367 s on 16 vCPUs (AMD EPYC)."]}